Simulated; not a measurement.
{"formula": "CaSc2MoO6", "space_group": "P1", "property": "electronic permittivity and Born charges", "method": {"name": "HSE06 perturbation theory, with the ions held, on the structure from r²SCAN+U (U = 2.7 eV on Mo), in its magnetic order", "program": "dft", "known_error": "In our tests of HSE06 on 15 magnetic insulators, beside four in which it gave no value or didn't finish, the electronic permittivity was typically 6% from the measured one, and no crystal's mean error was much over 10%, except in two compounds of Eu, whose values were 20 and 51% too high, but no tested crystal had a moment on a 4d or 5d metal."}, "notes": ["The indices and the reflectance, at normal incidence, hold well below the gap and above the vibrations, and the polarisability is by Clausius and Mossotti's relation. A single permittivity is a mean over directions, and the single index and the reflectance follow from the mean electronic permittivity. The principal indices are listed lowest first, and the birefringence is their spread.", "Tensors have x along a and y in the plane of a and b, and a Born tensor is that of the atom at its site's listed position, with a row for each direction of the field. An element's sites are numbered in the structure's order.", "The structure's stability wasn't tested in HSE06.", "The remaining notes are on the crystal's structure and ground state.", "The gap in r²SCAN+U may be too narrow, but a U on Mo or W can also open a gap in a crystal that is really a metal.", "r²SCAN+U can choose the wrong magnetic order, or give one to a crystal that really has none."], "structure": {"cell": {"a": 5.402, "b": 5.411, "c": 5.706, "alpha": 90.46, "beta": 117.46, "gamma": 119.41}, "sites": [["Ca", "1a", 0, 0, 0], ["Sc", "1a", 0.5546, 0.2761, 0.827], ["Sc", "1a", 0.5669, 0.7886, 0.3512], ["Mo", "1a", 0.9635, 0.4772, 0.444], ["O", "1a", 0.0735, 0.4322, 0.1578], ["O", "1a", 0.0816, 0.2066, 0.6329], ["O", "1a", 0.4554, 0.8895, 0.6401], ["O", "1a", 0.5085, 0.0829, 0.1515], ["O", "1a", 0.7372, 0.6491, 0.1602], ["O", "1a", 0.7655, 0.5666, 0.6336]], "relaxed_in": "r²SCAN+U (U = 2.7 eV on Mo)", "starting_structure": "a calculated one from the Alexandria database"}, "values": {"electronic_permittivity": 4.26, "refractive_index": 2.06, "principal_refractive_indices": [2.011, 2.071, 2.106], "birefringence": 0.095, "reflectance_below_the_gap": 0.12, "electronic_polarisability_Å3_per_formula_unit": 15.3, "electronic_permittivity_tensor": [[4.35, -0.09, -0.06], [-0.09, 4.33, -0.06], [-0.06, -0.06, 4.08]], "born_charges_e": [{"site": "Ca", "mean": 2.56, "tensor": [[2.6, -0.23, 0.01], [0.17, 2.6, -0.06], [0, -0.02, 2.5]]}, {"site": "Sc1", "mean": 3.98, "tensor": [[3.69, 0.1, -0.06], [-0.38, 3.7, -0.07], [-0.01, 0.01, 4.55]]}, {"site": "Sc2", "mean": 3.82, "tensor": [[4.33, 0.21, -0.1], [-0.29, 4.39, 0.02], [-0.18, -0.11, 2.75]]}, {"site": "Mo", "mean": 4.41, "tensor": [[4.84, -0.57, -0.28], [-0.24, 4.39, -0.38], [-0.26, -0.46, 4.0]]}, {"site": "O1", "mean": -2.44, "tensor": [[-2.93, -0.43, 0.36], [-0.46, -1.94, -0.21], [0.23, -0.3, -2.46]]}, {"site": "O2", "mean": -2.49, "tensor": [[-2.56, 0.5, -0.82], [0.61, -2.76, 0.71], [-0.91, 0.73, -2.15]]}, {"site": "O3", "mean": -2.45, "tensor": [[-2.4, -0.11, 0.19], [-0.04, -2.77, -0.91], [0.22, -1.0, -2.19]]}, {"site": "O4", "mean": -2.38, "tensor": [[-1.79, -0.21, -0.36], [-0.2, -2.96, 0.09], [-0.41, 0.23, -2.38]]}, {"site": "O5", "mean": -2.5, "tensor": [[-2.7, 0.71, 0.28], [0.73, -2.36, 0.31], [0.32, 0.33, -2.43]]}, {"site": "O6", "mean": -2.51, "tensor": [[-3.08, 0.03, 0.78], [0.09, -2.29, 0.5], [0.99, 0.59, -2.18]]}]}, "ground_state": {"method": "r²SCAN+U", "program": "dft", "energy_above_hull_meV_per_atom": 74, "magnetic_order": "antiferromagnetic"}, "run_times": {"this_property": ["HSE06 single point (20 atoms, 18 k-points, spin-polarised): 5.3 min on 16 vCPUs (Intel Xeon).", "HSE06 DFPT permittivity and Born charges with their ground state (20 atoms, 18 k-points, further k-points of its own for the field's response, spin-polarised): 4.6 min on 32 vCPUs (Intel Xeon).", "Together these used 3.8 vCPU-hours."]}}